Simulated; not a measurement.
{"series": "Guests making the same hops into vacancies of amorphous TiSi, in which only the guest changes", "guest": "Re", "host": "amorphous TiSi", "what": "One Re atom on a site of Ti, hopping into a vacancy of that site's element beside it. A real glass needn't diffuse by vacancies, which can close up, above all when it's warm.", "method": "Plane-wave PAW DFT in our DFT code, in neutral cells at the host's own lattice, with a Gaussian smearing of 0.1 eV and no vibrational terms. r²SCAN relaxed the atoms to about 0.025 eV/Å, and ran climbing-image elastic bands to 0.06, at the one k-point (¼, ¼, ¼) and without the program's default test that a top has only one unstable direction. Its energies are single points with a search for lower electronic states, on a shifted 2×2×2 mesh, with a smooth cutoff centred on 510 eV, and are extrapolated to no smearing. PBEsol and RPBE have the same structures, scaled to the host's volume in that functional, with no relaxation or search of their own, so a very low barrier can come out negative. They start from r²SCAN's state, or for a foreign guest from V to Ni afresh, with a moment on it.", "search": "The learned potential PET-MAD-S 1.6 tried 24 random vacancies, each with up to three of its nearest like atoms. 23 stayed open at both ends of a hop with a barrier, and each took its easiest such hop. r²SCAN ran 12 of them for the host's own atom, and these are among those that it confirmed. So they aren't a fair sample of all its sites, and probably favour that atom over a guest. A guest starts from that atom's band. The potential also relaxed three bowed paths for it, and r²SCAN ran the lowest that went another way, if that was about as low. Other neighbours' hops, and the vacancy's way back round the guest, weren't tried.", "definitions": "The substitution energy is that of exchanging a host atom for the guest, with both elements as reservoirs. It and the binding count from any lower state to which the host relaxed once its atom was put back (host_settled_by_eV). A vacancy's formation energy is against its own element too. The binding is positive where the guest makes the vacancy cheaper to form. The barrier is the path's top over its start. The activation over the host's own atom is the guest's barrier, less that atom's on the same hop and less the binding. An element's reference is its crystal, relaxed in each functional: hexagonal close-packed Re; hexagonal close-packed Ti. A rate is (kT/h) exp(−barrier/kT), with that prefactor assumed, for a guest that is already at the start. It ignores the hop back, and so is no rate of diffusion. Neighbours lie within 0.45 Å of the sum of the two covalent radii. Charges and volumes are Bader's, and are null where the program warned of unstable basins at or beside the guest, and for Be, whose charges proved erratic. Moments are Hirshfeld's, and in a host that is otherwise no magnet a small one on the cell alone may be an artefact. atoms_near lists those within 3.6 Å of the guest, by their x, y and z from it in Å. band is at the one k-point, and gives each image's distance of the guest from its start in Å, and its energy in eV. Of the other bands, an unfinished one was usually stopped as too high, so its top is no saddle, and one to no well ends under 0.05 eV below its top. band's_warnings are the program's own codes. estimated_change_at_a_relaxed_volume_eV comes from the pressures and the bulk modulus, and isn't included in any value.", "lab_check": "This sort of host hasn't been checked. In metallic glasses, changes between guests in the main method's mean activation over the host's own atom missed those in measured activation energies of diffusion by 105% of their size.", "known_errors": "Sites differ, and one guest's barriers in one host scatter by a median 60% of their mean. A missed path leaves a barrier too high. Twice as many bowed paths from another seed moved 48 barriers by a mean of 0.000 eV (0.0% of their mean size). Going from the one k-point to the mesh moved 1309 barriers of voids and vacancies by a mean of 0.05 eV (5% of their mean size), and a 3×3×3 mesh then moved 16 voids' barriers by a mean of 0.02 eV (1% of their mean size). VASP's r²SCAN, on the same structures, differed from 23 barriers by a mean of 0.005 eV (0.5% of their mean size). The test of a top's order left 13 voids' barriers unchanged, 12 of them in metallic glasses. Three more, in trial cells of nitrides, gave no comparison, as the repeat found a lower start. No larger cell was tried.", "the_host": {"cells": "3 periodic cells with no surface, chosen from four or five for a low energy and no strong Bragg peak, though so small a cell can be partly ordered or demixed. Learned potentials quenched them from the melt (NEP89, under 1 GPa, at about 2, 10 and 30 K/ps). The learned PET-MAD-S 1.6 annealed each briefly and kept whichever of 450 or more local disturbances, swaps of unlike atoms among them, lowered it, and r²SCAN relaxed it to about zero stress. Such a glass can still settle further, and a deposited film can be more porous, less pure or crystalline.", "atoms_in_a_cell": {"Si": 54, "Ti": 54}, "in_r²SCAN_without_spin": {"density_g_cm3": 4.21, "one_cell's_rough_bulk_modulus_GPa": 140, "states_at_the_Fermi_level_per_eV_and_atom": 0.58, "mean_Bader_charges_e": {"Si": -1.16, "Ti": 1.16}}}, "over_the_hops": {"on_Ti_sites": {"substitution_energy_eV": {"count": 4, "mean": {"r²SCAN": 0.93, "PBEsol": 0.96, "RPBE": 0.89}, "r²SCAN's_range": [0.66, 1.04], "r²SCAN's_standard_error": 0.09, "methods'_agreement_beyond_0.05_eV": {"on_each_member's_sign": {"agree": 4, "disagree": 0}, "on_each_pair's_order": {"agree": 5, "disagree": 0, "too_close_to_tell": 1}}}, "binding_to_the_vacancy_eV": {"count": 3, "mean": {"r²SCAN": -0.24, "PBEsol": -0.24, "RPBE": -0.24}, "r²SCAN's_range": [-0.34, -0.07], "r²SCAN's_standard_error": 0.09, "methods'_agreement_beyond_0.05_eV": {"on_each_member's_sign": {"agree": 2, "disagree": 0, "too_close_to_tell": 1}, "on_each_pair's_order": {"agree": 2, "disagree": 0, "too_close_to_tell": 1}}}, "barrier_eV": {"count": 4, "mean": {"r²SCAN": 1.3, "PBEsol": 1.31, "RPBE": 1.19}, "r²SCAN's_range": [1.18, 1.38], "r²SCAN's_standard_error": 0.05, "methods'_agreement_beyond_0.05_eV": {"on_each_member's_sign": {"agree": 4, "disagree": 0}, "on_each_pair's_order": {"agree": 4, "disagree": 0, "too_close_to_tell": 2}}}, "activation_over_the_host's_own_atom_eV": {"count": 3, "mean": {"r²SCAN": 0.56, "PBEsol": 0.54, "RPBE": 0.52}, "r²SCAN's_range": [0.44, 0.64], "r²SCAN's_standard_error": 0.06, "methods'_agreement_beyond_0.05_eV": {"on_each_member's_sign": {"agree": 3, "disagree": 0}, "on_each_pair's_order": {"agree": 1, "disagree": 0, "too_close_to_tell": 2}}}}}, "hops": [{"hop": 1, "cell": 1, "between_sites_of": "Ti", "barrier_eV": {"r²SCAN": 1.36, "PBEsol": 1.43, "RPBE": 1.25}, "end_over_start_eV": {"r²SCAN": -0.36, "PBEsol": -0.32, "RPBE": -0.33}, "substitution_energy_eV": {"r²SCAN": 1.04, "PBEsol": 1.07, "RPBE": 1.0}, "binding_to_the_vacancy_eV": {"r²SCAN": -0.07, "PBEsol": -0.02, "RPBE": -0.06}, "activation_over_the_host's_own_atom_eV": {"r²SCAN": 0.64, "PBEsol": 0.63, "RPBE": 0.61}, "barrier_of_the_host's_own_atom_eV": {"r²SCAN": 0.79, "PBEsol": 0.83, "RPBE": 0.7}, "vacancy's_formation_energy_with_no_guest_eV": {"r²SCAN": 2.57, "PBEsol": 2.69, "RPBE": 2.38}, "log10_of_the_hop's_rate_per_s": {"100 °C": {"r²SCAN": -5.5, "PBEsol": -6.5, "RPBE": -4.0, "spread": 2.5}, "400 °C": {"r²SCAN": 3.0, "PBEsol": 2.4, "RPBE": 3.8, "spread": 1.4}}, "in_r²SCAN": {"with_no_vacancy": {"distance_from_the_site_Å": 0.3, "neighbours": {"Si": {"count": 6, "shortest_Å": 2.48, "mean_Å": 2.7}, "Ti": {"count": 7, "shortest_Å": 2.74, "mean_Å": 2.97}}, "charge_e": -0.83, "volume_Å³": 20.4, "moment_μB": 0.0}, "at_the_start": {"neighbours": {"Si": {"count": 6, "shortest_Å": 2.48, "mean_Å": 2.69}, "Ti": {"count": 6, "shortest_Å": 2.76, "mean_Å": 2.94}}, "charge_e": -0.72, "volume_Å³": 20.4, "moment_μB": 0.0, "atoms_near": "Si -0.94 1.37 1.84; Si 2.13 1.14 -0.95; Si -1.47 -2.10 0.75; Si 2.02 -1.54 1.00; Ti 1.76 1.27 1.70; Si -1.49 2.28 -0.52; Ti -0.04 -1.00 2.67; Ti -2.80 0.20 0.55; Si 0.58 -2.76 -0.61; Ti -1.20 -1.69 -2.06; Ti 0.14 1.56 -2.48; Si -2.30 0.55 -1.99; Ti 0.78 3.25 0.08"}, "at_the_top": {"neighbours": {"Si": {"count": 4, "shortest_Å": 2.46, "mean_Å": 2.53}, "Ti": {"count": 4, "shortest_Å": 2.64, "mean_Å": 2.95}}, "charge_e": -0.66, "volume_Å³": 23.2, "moment_μB": 0.0, "atoms_near": "Si 1.50 1.95 -0.18; Si -0.35 -2.44 0.32; Si 1.24 -1.17 1.90; Si -0.31 -0.07 -2.59; Ti -2.12 -1.13 -1.10; Ti -0.77 2.20 -1.56; Ti 0.87 1.68 2.39; Ti 0.82 -2.31 -2.25; Si -2.38 -1.66 1.63; Si 2.13 -2.71 -0.12; Ti -0.89 -0.44 3.43"}, "moving_most_across_the_top": "the guest", "at_the_end": {"neighbours": {"Si": {"count": 6, "shortest_Å": 2.46, "mean_Å": 2.58}, "Ti": {"count": 8, "shortest_Å": 2.8, "mean_Å": 3.26}}, "charge_e": -0.6, "volume_Å³": 21.3, "moment_μB": 0.0}, "jump_Å": 2.85, "neighbours_left_behind": 6, "other_atoms_that_moved_over_1_Å": [], "band": [[0.0, 0.0], [0.2, 0.13], [0.8, 0.87], [1.4, 1.28], [2.1, 0.48], [2.6, -0.03], [2.8, -0.24], [2.9, -0.29]], "moved_with_spin": false, "rise_in_the_cell's_pressure_from_start_to_top_GPa": 0.38, "estimated_change_at_a_relaxed_volume_eV": {"barrier": 0.01}}}, {"hop": 2, "cell": 1, "between_sites_of": "Ti", "no_binding": "The guest's places with and without the vacancy are 1.5 Å apart, so the difference between two sites might count as binding.", "doubts": ["At the start, the guest lies over 1 Å from its place in the hop of the host's own atom."], "barrier_eV": {"r²SCAN": 1.27, "PBEsol": 1.26, "RPBE": 1.18}, "end_over_start_eV": {"r²SCAN": 0.16, "PBEsol": 0.5, "RPBE": 0.26}, "substitution_energy_eV": {"r²SCAN": 1.04, "PBEsol": 1.05, "RPBE": 1.01}, "barrier_of_the_host's_own_atom_eV": {"r²SCAN": 0.69, "PBEsol": 0.48, "RPBE": 0.59}, "vacancy's_formation_energy_with_no_guest_eV": {"r²SCAN": 2.22, "PBEsol": 2.21, "RPBE": 2.04}, "log10_of_the_hop's_rate_per_s": {"100 °C": {"r²SCAN": -4.3, "PBEsol": -4.2, "RPBE": -3.1, "spread": 1.2}, "400 °C": {"r²SCAN": 3.6, "PBEsol": 3.7, "RPBE": 4.3, "spread": 0.7}}, "in_r²SCAN": {"with_no_vacancy": {"distance_from_the_site_Å": 0.0, "neighbours": {"Si": {"count": 8, "shortest_Å": 2.43, "mean_Å": 2.61}, "Ti": {"count": 7, "shortest_Å": 2.9, "mean_Å": 3.24}}, "charge_e": -0.71, "volume_Å³": 18.8, "moment_μB": 0.0}, "at_the_start": {"neighbours": {"Si": {"count": 6, "shortest_Å": 2.47, "mean_Å": 2.53}, "Ti": {"count": 4, "shortest_Å": 2.81, "mean_Å": 3.01}}, "charge_e": -0.68, "volume_Å³": 19.9, "moment_μB": 0.0, "atoms_near": "Si 1.30 -0.21 2.08; Si 1.19 -2.13 0.60; Si 0.89 2.14 -1.00; Si -1.96 1.16 1.08; Si -2.17 -1.29 -0.33; Si 0.34 0.06 -2.58; Ti -1.18 -0.80 2.42; Ti 0.27 2.20 1.82; Ti -0.02 -2.35 -1.68; Ti 2.99 1.55 0.77; Ti -1.74 3.08 -0.58"}, "at_the_top": {"neighbours": {"Si": {"count": 7, "shortest_Å": 2.4, "mean_Å": 2.63}, "Ti": {"count": 4, "shortest_Å": 2.74, "mean_Å": 3.01}}, "charge_e": -0.8, "volume_Å³": 19.9, "moment_μB": 0.0, "atoms_near": "Si 0.22 2.19 -0.94; Si -0.42 -2.30 0.58; Si 0.74 -0.39 2.27; Si -0.44 -0.03 -2.51; Ti -0.43 2.01 1.80; Si 2.15 0.53 -1.65; Ti 2.32 1.51 0.88; Si 2.68 -1.10 0.34; Si -2.60 0.96 0.99; Ti -1.79 -0.97 2.39; Ti -0.76 -2.55 -1.86; Si -2.87 -1.83 -0.11; Si 1.73 -2.74 -1.34"}, "moving_most_across_the_top": "the guest", "at_the_end": {"neighbours": {"Si": {"count": 5, "shortest_Å": 2.38, "mean_Å": 2.49}, "Ti": {"count": 6, "shortest_Å": 2.72, "mean_Å": 3.08}}, "charge_e": -0.91, "volume_Å³": 20.8, "moment_μB": 0.0}, "jump_Å": 2.59, "neighbours_left_behind": 6, "other_atoms_that_moved_over_1_Å": ["Si 1.3", "Ti 1.1"], "band": [[0.0, 0.0], [0.1, 0.08], [0.1, 0.3], [0.3, 0.73], [0.8, 1.22], [1.2, 0.76], [1.5, 0.55], [1.7, 0.54], [2.0, 0.42], [2.3, 0.32], [2.6, 0.26]], "moved_with_spin": false, "rise_in_the_cell's_pressure_from_start_to_top_GPa": 0.21, "estimated_change_at_a_relaxed_volume_eV": {"barrier": 0.02}}}, {"hop": 3, "cell": 2, "between_sites_of": "Ti", "barrier_eV": {"r²SCAN": 1.38, "PBEsol": 1.35, "RPBE": 1.22}, "end_over_start_eV": {"r²SCAN": 0.28, "PBEsol": 0.32, "RPBE": 0.26}, "substitution_energy_eV": {"r²SCAN": 0.66, "PBEsol": 0.75, "RPBE": 0.69}, "binding_to_the_vacancy_eV": {"r²SCAN": -0.3, "PBEsol": -0.23, "RPBE": -0.26}, "activation_over_the_host's_own_atom_eV": {"r²SCAN": 0.6, "PBEsol": 0.53, "RPBE": 0.48}, "barrier_of_the_host's_own_atom_eV": {"r²SCAN": 1.09, "PBEsol": 1.05, "RPBE": 1.0}, "vacancy's_formation_energy_with_no_guest_eV": {"r²SCAN": 1.97, "PBEsol": 2.03, "RPBE": 1.84}, "log10_of_the_hop's_rate_per_s": {"100 °C": {"r²SCAN": -5.8, "PBEsol": -5.4, "RPBE": -3.5, "spread": 2.3}, "400 °C": {"r²SCAN": 2.8, "PBEsol": 3.0, "RPBE": 4.0, "spread": 1.2}}, "in_r²SCAN": {"with_no_vacancy": {"distance_from_the_site_Å": 0.3, "neighbours": {"Si": {"count": 5, "shortest_Å": 2.46, "mean_Å": 2.57}, "Ti": {"count": 8, "shortest_Å": 2.81, "mean_Å": 3.02}}, "charge_e": -0.91, "volume_Å³": 21.0, "moment_μB": 0.0}, "at_the_start": {"neighbours": {"Si": {"count": 6, "shortest_Å": 2.5, "mean_Å": 2.64}, "Ti": {"count": 7, "shortest_Å": 2.77, "mean_Å": 3.07}}, "charge_e": -0.63, "volume_Å³": 20.8, "moment_μB": 0.0, "atoms_near": "Si 2.16 0.01 -1.26; Si -1.03 1.64 -1.68; Si -1.94 1.61 0.48; Si -1.12 -1.57 -1.69; Ti -2.66 -0.77 0.12; Si 2.42 1.19 0.77; Si -1.23 -1.04 2.36; Ti 1.07 0.09 2.66; Ti 0.33 2.68 1.21; Ti 0.31 0.09 -3.06; Ti 1.34 -2.26 -1.87; Ti 1.41 2.53 -1.60; Ti 2.88 -1.43 0.77; Si -1.04 1.54 3.06"}, "at_the_top": {"neighbours": {"Si": {"count": 5, "shortest_Å": 2.44, "mean_Å": 2.59}, "Ti": {"count": 4, "shortest_Å": 2.65, "mean_Å": 2.83}}, "charge_e": -0.75, "volume_Å³": 21.6, "moment_μB": 0.0, "atoms_near": "Si 1.21 -2.11 0.24; Si -1.40 -0.17 -2.09; Si 1.62 1.51 -1.30; Si -1.47 0.33 2.13; Ti 1.16 -0.80 -2.25; Ti 2.77 0.02 0.52; Si 1.24 -0.93 2.37; Ti -2.81 0.71 -0.23; Ti 0.85 1.53 2.35; Si -1.23 -2.98 0.32"}, "moving_most_across_the_top": "the guest", "at_the_end": {"neighbours": {"Si": {"count": 6, "shortest_Å": 2.39, "mean_Å": 2.54}, "Ti": {"count": 4, "shortest_Å": 2.79, "mean_Å": 3.07}}, "charge_e": -0.9, "volume_Å³": 21.9, "moment_μB": 0.0}, "jump_Å": 2.65, "neighbours_left_behind": 9, "other_atoms_that_moved_over_1_Å": [], "band": [[0.0, 0.0], [0.8, 1.07], [1.5, 1.38], [2.0, 0.93], [2.5, 0.62], [2.7, 0.35], [2.6, 0.15]], "moved_with_spin": false, "rise_in_the_cell's_pressure_from_start_to_top_GPa": 0.29, "estimated_change_at_a_relaxed_volume_eV": {"barrier": 0.02}}}, {"hop": 4, "cell": 3, "between_sites_of": "Ti", "doubts": ["Some of these results are doubtful; see the notes after them."], "barrier_eV": {"r²SCAN": 1.18, "PBEsol": 1.2, "RPBE": 1.11}, "end_over_start_eV": {"r²SCAN": -0.56, "PBEsol": -0.55, "RPBE": -0.48}, "substitution_energy_eV": {"r²SCAN": 0.96, "PBEsol": 0.98, "RPBE": 0.87}, "binding_to_the_vacancy_eV": {"r²SCAN": -0.34, "PBEsol": -0.45, "RPBE": -0.4}, "activation_over_the_host's_own_atom_eV": {"r²SCAN": 0.44, "PBEsol": 0.47, "RPBE": 0.49}, "barrier_of_the_host's_own_atom_eV": {"r²SCAN": 1.08, "PBEsol": 1.18, "RPBE": 1.02}, "vacancy's_formation_energy_with_no_guest_eV": {"r²SCAN": 2.47, "PBEsol": 2.56, "RPBE": 2.29}, "log10_of_the_hop's_rate_per_s": {"100 °C": {"r²SCAN": -3.1, "PBEsol": -3.3, "RPBE": -2.1, "spread": 1.2}, "400 °C": {"r²SCAN": 4.3, "PBEsol": 4.2, "RPBE": 4.8, "spread": 0.6}}, "in_r²SCAN": {"with_no_vacancy": {"distance_from_the_site_Å": 0.8, "neighbours": {"Si": {"count": 7, "shortest_Å": 2.41, "mean_Å": 2.52}, "Ti": {"count": 6, "shortest_Å": 3.05, "mean_Å": 3.18}}, "charge_e": -1.02, "volume_Å³": 20.0, "moment_μB": 0.0, "cell's_moment_μB": 0.2}, "at_the_start": {"neighbours": {"Si": {"count": 7, "shortest_Å": 2.44, "mean_Å": 2.54}, "Ti": {"count": 5, "shortest_Å": 3.01, "mean_Å": 3.23}}, "charge_e": -0.74, "volume_Å³": 20.2, "moment_μB": 0.0, "atoms_near": "Si 1.72 -1.20 -1.25; Si 0.00 0.28 -2.48; Si 0.49 -0.14 2.47; Si -2.04 -0.32 -1.45; Si 0.12 2.49 -0.45; Si -1.52 -2.08 -0.03; Si 1.48 1.79 1.34; Ti 0.79 -2.74 0.96; Ti 2.90 -0.29 0.93; Ti 2.34 1.33 -1.67; Ti -0.19 -2.56 -2.23; Ti -1.95 0.86 2.79"}, "at_the_top": {"neighbours": {"Si": {"count": 5, "shortest_Å": 2.5, "mean_Å": 2.53}, "Ti": {"count": 4, "shortest_Å": 2.64, "mean_Å": 2.97}}, "charge_e": -0.71, "volume_Å³": 21.4, "moment_μB": 0.0, "atoms_near": "Si 1.56 0.48 -1.89; Si -0.09 2.23 1.15; Si -2.27 -1.07 0.20; Si 2.16 -0.80 1.06; Si -2.08 1.52 0.14; Ti -1.33 -0.09 -2.28; Ti -0.13 2.40 -1.51; Ti 2.30 1.77 0.37; Si 0.61 -2.07 -2.47; Ti -1.31 -1.75 2.68; Si -1.33 -2.93 -1.55"}, "moving_most_across_the_top": "the guest", "at_the_end": {"neighbours": {"Si": {"count": 6, "shortest_Å": 2.46, "mean_Å": 2.52}, "Ti": {"count": 7, "shortest_Å": 2.77, "mean_Å": 3.19}}, "charge_e": -0.71, "volume_Å³": 20.5, "moment_μB": 0.0}, "jump_Å": 3.4, "neighbours_left_behind": 9, "other_atoms_that_moved_over_1_Å": [], "band": [[0.0, 0.0], [0.3, 0.19], [0.5, 0.38], [1.2, 0.92], [1.6, 0.77], [1.7, 0.33], [1.7, 0.63], [2.0, 1.03], [2.6, 1.17], [3.1, 0.15], [3.4, -0.5]], "moved_with_spin": false, "rise_in_the_cell's_pressure_from_start_to_top_GPa": 0.33, "estimated_change_at_a_relaxed_volume_eV": {"barrier": 0.0}}, "notes_on_the_results": {"doubts": ["At the start, a host atom lies over 1 Å from its place in the hop of the host's own atom.", "At the end, a host atom lies over 1 Å from its place in the hop of the host's own atom."]}}], "run_times": ["r²SCAN relaxations and elastic bands in our DFT code, for a hop into a vacancy, 4 runs (107 atoms): 23 to 32 s each on one H200.", "searches for lower electronic states, and single points in r²SCAN, PBEsol and RPBE, in our DFT code, 6 runs (107 to 108 atoms): 31 to 106 s each on one H200.", "a search for paths on the learned potential PET-MAD-S 1.6, 4 runs (107 atoms): 912 to 1,023 s each on 4 vCPUs (AMD EPYC).", "r²SCAN relaxations and elastic bands in our DFT code, for a hop into a vacancy, 4 runs (107 atoms): 32 to 54 s each on one H100.", "searches for lower electronic states, and single points in r²SCAN, PBEsol and RPBE, in our DFT code, 9 runs (107 to 108 atoms): 32 to 119 s each on one H100.", "r²SCAN relaxations in our DFT code, of a guest on the host's site, 4 runs (108 atoms): 118 to 210 s each on 8 vCPUs (AMD EPYC 9755).", "r²SCAN relaxation of an element's crystal in our DFT code, 2 runs (2 atoms): 12 to 13 s each on 8 vCPUs (AMD EPYC).", "PBEsol relaxation of an element's crystal in our DFT code, 2 runs (2 atoms): 8 to 9 s each on 8 vCPUs (AMD EPYC).", "RPBE relaxation of an element's crystal in our DFT code, 2 runs (2 atoms): 8 to 10 s each on 8 vCPUs (AMD EPYC)."]}